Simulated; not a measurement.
{"formula": "MnS", "space_group": "P6_3mc", "property": "surface energy and band edges", "of": {"face": "(1 0 -1 1)", "terminations": ["Mn, with S at 0.63 Å beneath it as cut", "Mn, with S at 1.38 Å beneath it as cut"]}, "method": {"name": "r²SCAN on a slab", "program": "dft"}, "notes": ["The cut breaks 10.6 Mn–S (2.41 Å) bonds per nm², for the two new faces together.", "The slab's two sides differ, so its energy and stress are their means, and any pair of numbers is in the order of the terminations.", "The slab is bare and stoichiometric. A learned potential (PET-OMat) chose its cut.", "The remaining notes are on the crystal's structure and ground state.", "r²SCAN can choose the wrong magnetic order, or give one to a crystal that really has none."], "caution": "Some of these results are doubtful; see the notes after them.", "structure": {"cell": {"a": 3.92, "c": 6.426}, "sites": [["Mn", "2b", "1/3", "2/3", 0], ["S", "2b", "1/3", "2/3", 0.3744]], "relaxed_in": "r²SCAN", "starting_structure": "a calculated one from the Materials Project", "slab": {"atoms": 96, "thickness_A": 18.0, "surface_cell": {"a": 7.82, "b": 14.54, "gamma": 90.0}}}, "values": {"mean_surface_energy_J_per_m2": null, "ionisation_energy_eV": null, "electron_affinity_eV": null}, "ground_state": {"method": "r²SCAN", "program": "dft", "energy_above_hull_meV_per_atom": 0, "magnetic_order": "antiferromagnetic"}, "notes_on_the_results": {"notes": ["As cut, the slab has an electric field inside, from a polar cut or from charge that passes between its sides, and it wasn't relaxed. Another termination of this face needn't have one. Such a field tilts a slab's levels, and makes its energy depend on its thickness. So its figures are unreliable, and none is given as a value.", "The remaining notes are on the crystal's structure and ground state.", "In its magnetic order, a distortion strains the crystal by up to 0.3%, which is averaged out in the structure that is given.", "Without a U, the gap in r²SCAN of a compound with moments on an open d shell can be several times too narrow."], "on_the_method": {"known_error": "None applies, since it gives no value."}}, "run_times": {"this_property": ["The learned potential PET-OMat, first guess at the structure, which DFT may not use (16 atoms): 10 s on 4 vCPUs (AMD EPYC).", "The learned potential PET-OMat, screening and relaxations of candidate slabs, 6 runs: from 39 s (at most 96 atoms, 1 face) to 2.8 min (at most 96 atoms, 9 faces) on 16 vCPUs, summing to 8.6 min.", "r²SCAN single point, 15 runs (spin-polarised): from 12 s (32 atoms, 4 k-points, cell with vacuum) to 9.0 min (96 atoms, 28 k-points, cell with vacuum) on 16 vCPUs (AMD EPYC), summing to 25 min.", "r²SCAN single point, 7 runs (spin-polarised): from 18 s (16 atoms, 36 k-points) to 33 s (32 atoms, 4 k-points, cell with vacuum) on 4 vCPUs (AMD EPYC), summing to 2.8 min.", "r²SCAN relaxation in a fixed cell, 6 runs (spin-polarised, cell with vacuum): from 26 s (32 atoms, 9 k-points, 4 steps) to 44 s (48 atoms, 6 k-points, 4 steps) on 16 vCPUs (AMD EPYC), summing to 3.4 min.", "r²SCAN single point with band energies, 3 runs (48 atoms, spin-polarised, cell with vacuum): from 83 s (12 k-points, bands at 20 k-points) to 2.0 min (8 k-points, bands at 17 k-points) on 16 vCPUs (AMD EPYC), summing to 5.0 min.", "r²SCAN single point with band energies (16 atoms, 24 k-points, bands at 1 k-point, spin-polarised): 15 s on 4 vCPUs (AMD EPYC).", "HSE06 single point with band energies (16 atoms, 24 k-points, bands at 4 k-points, spin-polarised): 42 s on 16 vCPUs (AMD EPYC).", "HSE06 single point, 3 runs (32 atoms, 4 k-points, spin-polarised, cell with vacuum): 49 to 60 s each on 16 vCPUs (AMD EPYC), summing to 2.7 min.", "Together these used 12 vCPU-hours.", "These runs were for 6 cuts of its faces together."]}}